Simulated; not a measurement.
{"formula": "Sc2NiZnC", "space_group": "P4/mmm", "property": "relaxed structure and formation energy", "method": {"name": "r²SCAN", "program": "dft", "known_error": "On magnetic metals in our tests, it missed measured formation enthalpies by 0.08 eV per atom and volumes by 2% on average. Its competing phases and elements may have used any of our builds. Put on one zero, their energies agreed within 0.13 meV per atom in nine of ten, but about one magnetic run in fifty ended in another state."}, "notes": ["A learned potential took the relaxation's first steps, and DFT finished it. No distortion of lower symmetry was looked for, except any that an order of spins or orbitals brings, so the crystal may be unstable against one.", "The hull is built from a list of measured and predicted phases of these elements, in the same method. Most of those were relaxed by a learned potential and then loosely by DFT, which in a few left the potential's cell as it was.", "In our tests the cohesive energies of 22 transition metals missed by 0.4 eV per atom on average, and a compound carries its elements' errors in proportion.", "The states at the Fermi level are averaged over about 0.1 eV.", "Our list of phases has no other structure of this formula, so none was compared."], "caution": "Some of these results are doubtful; see the notes after them.", "values": {"formation_energy_eV_per_atom": -0.434, "energy_above_hull_meV_per_atom": 110, "cohesive_energy_eV_per_atom": 4.79, "band_gap_eV": 0.0, "states_at_fermi_level_per_eV_per_atom": 0.57, "unenhanced_sommerfeld_coefficient_mJ_per_K2_per_mol_of_atoms": 1.35, "density_g_per_cm3": 4.97, "volume_Å3_per_atom": 15.09, "magnetic_order": "antiferromagnetic", "kind_of_order_is_decided_in_this_method": true, "net_moment_μB_per_formula_unit": 0.0, "dimensions_of_bonding": 3, "is_polar": false, "nearest_neighbours_Å": {"Ni–C": 1.84, "Sc–C": 2.26, "Sc–Zn": 2.92}, "neighbours": {"Sc": "2 C at 2.26 Å (180° apart), 4 Ni at 2.92 Å, 4 Zn at 2.92 Å and 4 Sc at 3.20 Å", "Ni": "2 C at 1.84 Å (180° apart), 8 Sc at 2.92 Å and 4 Zn at 3.20 Å", "Zn": "8 Sc at 2.92 Å and 4 Ni at 3.20 Å [cuboctahedron]", "C": "2 Ni at 1.84 Å (180° apart) and 4 Sc at 2.26 Å [CNi₂Sc₄ octahedron]"}, "shortest_distances_of_other_pairs_Å": {"Ni–Ni": 3.69, "Zn–Zn": 3.69}, "lowest_mixture_of_other_formulas": [{"formula": "Sc3Zn3C", "space_group": "Fd-3m", "share_of_atoms": 0.33, "formation_energy_eV_per_atom": -0.561, "structure_is_from": "Alexandria"}, {"formula": "Sc3Ni6Zn2", "space_group": "Im-3m", "share_of_atoms": 0.321, "formation_energy_eV_per_atom": -0.463, "structure_is_from": "Alexandria"}, {"formula": "Sc4C3", "space_group": "I-43d", "share_of_atoms": 0.212, "formation_energy_eV_per_atom": -0.641, "structure_is_from": "the Materials Project"}, {"formula": "Sc4Ni2C5", "space_group": "Pmm2", "share_of_atoms": 0.136, "formation_energy_eV_per_atom": -0.539, "structure_is_by_analogy": true}], "energy_above_that_mixture_meV_per_atom": 110}, "structure": {"cell": {"a": 4.523, "c": 3.688}, "sites": [["Sc", "2e", 0, 0.5, 0.5], ["Ni", "1a", 0, 0, 0], ["Zn", "1c", 0.5, 0.5, 0], ["C", "1b", 0, 0, 0.5]], "relaxed_in": "r²SCAN", "before_relaxation": {"source": "a calculated one from the Alexandria database", "space_group": "P4/mmm", "cell": {"a": 4.542, "c": 3.715}, "sites": [["Sc", "2e", 0, 0.5, 0.5], ["Ni", "1a", 0, 0, 0], ["Zn", "1c", 0.5, 0.5, 0], ["C", "1b", 0, 0, 0.5]]}}, "notes_on_the_results": {"notes": ["The formation energy is relative to hcp Sc (ferromagnetic in r²SCAN, unlike the real metal; the moments lower that metal by about 40 meV per Sc atom), ferromagnetic fcc Ni, hcp Zn and graphite.", "Only some starts reach its moments, and DFT often gives such a metal moments that the real one lacks, so this one's may not be real."]}, "run_times": {"relaxation_and_ground_state": ["The learned potential PET-OMat, first guess at the structure, which DFT may not use (5 atoms): 9 s on 4 vCPUs (AMD EPYC).", "r²SCAN single point, 13 runs: from 7 s (5 atoms, 432 k-points, light settings) to 30 s (10 atoms, 216 k-points, spin-polarised, light settings) on 4 vCPUs, summing to 3.0 min.", "r²SCAN relaxation, 2 runs (5 atoms, 4 steps): 14 s (448 k-points) and 17 s (1,134 k-points) on 4 vCPUs (AMD EPYC).", "r²SCAN relaxation (10 atoms, 576 k-points, spin-polarised, 4 steps): 16 s on 16 vCPUs (AMD EPYC).", "r²SCAN single point with band energies (10 atoms, 576 k-points, bands at 163 k-points, spin-polarised): 17 s on 16 vCPUs (AMD EPYC).", "Together these used 24 vCPU-minutes."]}}